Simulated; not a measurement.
{"capacitor": "A film of wurtzite Al₀.₇₅Y₀.₂₅N (0001), 8 cation planes thick, at the polar bulk's lattice, between N-ended ZrN(111) electrodes", "model": "It's a periodic stack at 0 K, which starts as one domain with abrupt, coherent interfaces, though the search may move their outermost anions. One slab of the electrode joins the film's top to the next image's bottom, which shorts the capacitor. The cell's area is 37.3 Å², each plane has 4 of the film's cations, and the electrodes are strained onto it. The alloy is one ordered arrangement, with the same composition in every layer, and its rarer cations in zigzag chains of neighbours across the film, so its gap can differ from a random alloy's. Unless a change is named, the film starts stoichiometric, in whole bilayers. Polarisation is counted from the flat, layered form's, so it points to the metal-polar face.", "method": "Plane-wave PAW DFT in VASP 6.6.1 at 520 eV, with 4 irreducible k-points, Gaussian smearing of 0.15 eV and no spin. For each face the learned potential PET-MAD proposed structures, from a basin-hopping search of the registry and the outermost atoms' places, at one orientation of the electrode. Where it found several low ones, they were ranked by three DFT steps each, in a film of 6 cation planes whose middle was held as in the bulk. The whole stack's atoms and its third cell vector were then relaxed in r²SCAN+rVV10, with PET-MAD proposing the steps. Every other method is a single point on that structure. A barrier is the distance from the Fermi level to the film's band edge, extrapolated to its outermost cations along the straight line of the electrostatic potential at its middle's atoms, whose slope is the field. In a polar (001) fluorite that line is fitted with a tail from each face, which falls to 31% a plane, so its field is the one that the middle would have without the faces' distortions. r²SCAN+rVV10's edges are those of a crystal that repeats the film's middle, on a Γ-centred mesh and without spin–orbit coupling. Each other method's edges are those, moved by its difference from r²SCAN+rVV10 in the bulk. r²SCAN+rVV10, PBEsol, LDA and RPBE, whose gaps are too small, are each self-consistent in the whole stack. The values with HSE06's edges keep r²SCAN+rVV10's potential and Fermi level in the stack. The polarisation is the Berry phase of the crystal that repeats the middle, and the displacement field adds the electrons' response to the film's field, by PBEsol's optical permittivity. A layer's offset is null where it lacks a fifth or more of the bulk's anions. A contact is a pair within 1.2 times the sum of its covalent radii, and isn't a bond where anions lie between two metals.", "known_errors": "These ideal interfaces miss our marks against measured ones, which are rough, oxidised and full of defects. Our 52 barriers with HSE06's edges are a mean of 0.6 eV (28%) off, counting three that we couldn't calculate as wholly wrong, and their changes between electrodes 0.47 eV (94%), with 71% of signs right. In GaN the Fermi level always came out too near the valence band, by up to 1.2 eV. In our own tests, HSE06 in the whole stack differed from its edges alone by a mean of 0.15 eV, and by up to 0.7 (25%). An electrode twice as thick moved two stacks' barriers by up to 0.07 eV (3%), and Quantum ESPRESSO matched VASP's PBEsol barriers to a mean of 0.01 eV (under 1%). The barriers' changes on switching also miss our mark. Eight are a mean of 0.7 eV (130%) from measured ones, which is worse than guessing no change. SrRuO₃'s screening length on BaTiO₃ is 2.1 and 3.4 times two measured ones. An electrode twice as thick moved two stacks' changes by 0.05 eV (14 and 10%). Faces of nearly the same energy can have very different barriers, and the search can miss a lower one. Between HfO₂, Hf₀.₅Zr₀.₅O₂ and ZrO₂ on one electrode, beyond the usual shift between those films, 30% of the barriers differed by over 0.25 eV (14% of their mean), and the worst by 2.5 eV, which can reverse the change on switching. So such a difference may come from the face that was found, and not from the film or electrode.", "doubts": ["Some of these results are doubtful; see the notes after them."], "the_film's_bulk": {"lattice": "stress-free", "atoms_in_its_cell": 16, "that_cell's_r²SCAN+rVV10_edges_A": [6.498, 6.688, 5.12], "angles_deg": [90.0, 90.0, 121.0], "gaps_eV": {"r²SCAN+rVV10": 3.31, "PBEsol": 2.75, "LDA": 2.81, "RPBE": 2.88, "TASK": 4.33, "HSE06": 4.06}, "the_polar_phase's_r²SCAN+rVV10_polarisation_across_the_film_uC_per_cm2": 114.9, "its_PBEsol_optical_permittivity": 5.39}, "the_electrodes": {"crystal": "rock-salt ZrN", "face": "N-ended ZrN(111)", "r²SCAN+rVV10_bulk_a_b_c_A": [4.577, 4.577, 4.577], "principal_strains_to_fit_the_film_percent": [3.3, -0.6], "atomic_planes": 11, "atoms_in_its_first_plane": {"N": 4}}, "on_switching": {"about": "The downward state is the upward one inverted. Each polarity has its own lowest interfaces, so these include any change in their bonding or registry, which a real electrode may not follow. The effective screening length is ε₀ times the barrier's change over the displacement field's, and is negative where that bonding outweighs the imperfect screening.", "either_electrode": {"electron_barrier_with_the_polarisation_pointing_away_less_towards_it_eV": {"the_methods_agree_in_sign": "yes"}}}, "polarised_upwards": {"outcome": "It stays polar, with 97% of the bulk's polarisation across its middle.", "between_the_outermost_cation_planes_A": 18.24, "barriers_at_the_bottom_and_top_eV": {"HSE06's edges on r²SCAN+rVV10's line-up": {"for_electrons": [2.86, 2.02], "for_holes": [1.21, 2.06]}, "r²SCAN+rVV10": {"for_electrons": [2.77, 1.92], "for_holes": [0.56, 1.4]}, "PBEsol": {"for_electrons": [2.4, 1.65], "for_holes": [0.36, 1.11]}, "LDA": {"for_electrons": [2.48, 1.73], "for_holes": [0.34, 1.09]}, "RPBE": {"for_electrons": [2.47, 1.7], "for_holes": [0.42, 1.19]}, "PBEsol_on_a_finer_k-mesh": {"for_electrons": [2.36, 1.61], "for_holes": [0.41, 1.16]}}, "r²SCAN+rVV10_in_the_middle": {"upward_polarisation_of_its_structure_at_no_field_uC_per_cm2": 111.8, "upward_displacement_field_uC_per_cm2": 109.6, "strain_across_the_film_percent": -0.2}, "r²SCAN+rVV10_cation_planes_from_the_bottom": {"height_A": [0.0, 2.94, 5.48, 8.04, 10.59, 13.15, 15.69, 18.24], "cations'_offset_above_their_layer's_anions_A": [0.29, 0.53, 0.55, 0.55, 0.55, 0.56, 0.54, 0.56], "that_offset_in_the_bulk_A": [0.57, 0.57, 0.57, 0.57, 0.57, 0.57, 0.57, 0.57], "states_at_the_Fermi_level_per_eV_and_cation": [0.0025, 4.8e-05, 1.2e-05, 4.8e-06, 1.9e-05, 0.00013, 0.00085, 0.0055], "cations'_mean_Bader_charge_e": [2.32, 2.29, 2.28, 2.28, 2.28, 2.28, 2.28, 2.28]}, "r²SCAN+rVV10_interfaces": {"bottom": {"outermost_cations_to_the_electrode's_first_plane_A": 3.24, "that_plane's_buckling_A": 0.37, "outermost_non-metals'_heights_beyond_those_cations_A": {"N": [0.15, 0.31, 0.33, 0.37]}, "contacts_from_the_film_to_the_electrode": [{"pair": "N–Zr", "per_nm2": 10.7, "shortest_and_mean_A": [2.04, 2.1]}, {"pair": "Y–N", "per_nm2": 8.1, "shortest_and_mean_A": [2.49, 2.57]}, {"pair": "Al–Zr", "per_nm2": 16.1, "shortest_and_mean_A": [2.72, 3.12]}, {"pair": "Y–Zr", "per_nm2": 24.2, "shortest_and_mean_A": [3.47, 3.79]}], "the_film_is_reconstructed_here": "Its outermost cations lie up to 1.7 Å from the bulk's sites.", "this_face_has_reacted": "The electrode took 2 of the film's N in each cell, against 4 of its cations in a plane.", "Bader_charge_of_the_electrode's_nearer_half_e_per_nm2": 2.27, "outermost_non-metals'_mean_Bader_charges_e": {"N": -2.11}, "search": "PET-MAD relaxed 192 structures, and DFT tried 2. In J/m² over the chosen one they had 0.00, 0.14 in r²SCAN+rVV10, roughly, and 0.00, 0.38 on PET-MAD."}, "top": {"outermost_cations_to_the_electrode's_first_plane_A": 2.01, "that_plane's_buckling_A": 0.21, "outermost_non-metals'_heights_beyond_those_cations_A": {"N": [-0.63, -0.63, -0.58, -0.39]}, "contacts_from_the_film_to_the_electrode": [{"pair": "Al–N", "per_nm2": 8.1, "shortest_and_mean_A": [1.93, 1.94]}, {"pair": "Y–N", "per_nm2": 2.7, "shortest_and_mean_A": [2.25, 2.25]}, {"pair": "Al–Zr", "per_nm2": 13.4, "shortest_and_mean_A": [3.46, 3.49]}, {"pair": "Y–Zr", "per_nm2": 8.1, "shortest_and_mean_A": [3.62, 3.65]}], "Bader_charge_of_the_electrode's_nearer_half_e_per_nm2": -4.73, "outermost_non-metals'_mean_Bader_charges_e": {"N": -2.27}, "search": "PET-MAD relaxed 192 structures, and DFT tried 2. In J/m² over the chosen one they had 0.00, 0.09 in r²SCAN+rVV10, roughly, and 0.00, 0.10 on PET-MAD."}}, "r²SCAN+rVV10_structure": {"formula": "Y8N56Al24Zr20", "cell_A": [[6.498, 0.0, 0.0], [-3.441, 5.734, 0.0], [3.099, -0.087, 36.201]], "only_these_atoms_are_printed": "those from 0.7 Å inside the outermost cations' planes to 3.7 Å outside", "atoms_x_y_z_A": "N 3.35 2.03 -3.48; N -1.66 4.93 -3.22; N 1.75 4.85 -3.15; N 0.22 1.86 -3.11; Zr 0.04 3.86 -2.57; Zr 3.18 1.97 -1.44; Y 0.09 0.06 -1.32; N 4.72 1.15 -0.37; N -0.04 3.88 -0.33; N 3.23 3.67 -0.31; N 1.82 1.11 -0.15; Al -0.06 5.70 0.42; Al -1.59 2.96 0.45; Al 1.54 3.03 0.45; N 0.00 5.59 17.61; N 1.48 3.12 17.61; N 4.72 2.84 17.66; N 2.90 5.65 17.85; Y 1.66 1.00 18.14; Al -0.14 3.83 18.22; Al 4.84 0.92 18.30; Al 3.08 3.85 18.30; N -0.16 3.82 20.18; N 4.79 0.97 20.22; N 3.10 3.79 20.22; N 1.57 0.95 20.39; Zr 1.47 4.79 21.22; Zr -0.06 1.93 21.25; Zr -1.78 4.79 21.25; Zr 3.20 1.93 21.29"}}, "notes_on_the_results": {"doubts": ["In this stack, the bottom electrode's planes 2 and 4, counted from the film, rearranged, with atoms up to 1.4 Å (rms) from its crystal's sites.", "In this stack, the bottom face reacted in the search and isn't abrupt, as the electrode took 2 of the film's N in each cell, against 4 of its cations in a plane."]}, "run_times": ["r²SCAN+rVV10 relaxation of the film's bulk crystal in VASP (16 atoms): 2,706 s on 32 vCPUs (AMD EPYC).", "r²SCAN+rVV10, PBEsol, LDA, RPBE, TASK band edges of the film's bulk crystal in VASP (16 atoms): 97 s on 32 vCPUs (AMD EPYC).", "HSE06 band edges of the film's bulk crystal in VASP (16 atoms): 1,604 s on 32 vCPUs (AMD EPYC).", "r²SCAN+rVV10 Berry phases and PBEsol optical permittivity of the film's bulk crystal in VASP (16 atoms): 732 s on 32 vCPUs (AMD EPYC).", "r²SCAN+rVV10 relaxation of an electrode's bulk crystal in VASP (8 atoms): 993 s on 16 vCPUs (AMD EPYC).", "search for an interface's structure with the learned potential PET-MAD, 2 runs (76 atoms): 410 to 434 s each on 32 vCPUs (AMD EPYC, Intel Xeon).", "first relaxation of a capacitor with the learned potential PET-MAD, 4 runs (92 to 108 atoms): 15 to 34 s each on 8 vCPUs (AMD EPYC).", "r²SCAN+rVV10 relaxation of a capacitor in VASP, with steps from PET-MAD, 4 runs (92 to 108 atoms): 991 to 1,319 s each on 32 vCPUs (AMD EPYC).", "r²SCAN+rVV10 single point of a capacitor in VASP, with Bader charges by critic2 (108 atoms): 537 s on 32 vCPUs (AMD EPYC).", "PBEsol, LDA, RPBE single points of a capacitor in VASP (108 atoms): 524 s on 32 vCPUs (Intel Xeon).", "PBEsol single point of a capacitor in VASP (108 atoms): 611 s on 32 vCPUs (AMD EPYC).", "r²SCAN+rVV10 single point of a capacitor with spin in VASP (108 atoms): 1,569 s on 32 vCPUs (AMD EPYC).", "single points of a capacitor in VASP, with no result: 901 s on 32 vCPUs (Intel Xeon).", "r²SCAN+rVV10 band edges and Berry phase of a crystal that repeats the film's middle in VASP (16 atoms): 104 s on 32 vCPUs (AMD EPYC)."]}